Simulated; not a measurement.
{"formula": "YZrCu4", "space_group": "P4/mmm", "property": "plasma frequency and Fermi velocity", "method": {"name": "r²SCAN", "program": "The DFT code and BoltzTraP2 26.3.1", "known_error": "In our tests on 28 metals, its plasma frequencies missed the measured ones by 13% in the median and were mostly too high, most of all in the magnets Fe and FeSn, at 1.7 and 2.6 times the measured."}, "notes": ["BoltzTraP2 interpolated the bands from 275 irreducible k-points. The sums over the Fermi surface are at 300 K, without spin–orbit coupling. The plasma frequency is Drude's, unscreened. All electrons are taken to have one mean free path λ, which isn't calculated. Correlations that make electrons heavier are left out.", "These are the figures of the magnetic order that is given, and can change much with that order.", "The remaining notes are on the crystal's structure and ground state.", "r²SCAN can give a metal moments that are too large, or that the real one lacks, and can choose the wrong order."], "caution": "The crystal's structure or ground state is in some doubt; see the notes after the results.", "structure": {"cell": {"a": 3.355, "c": 8.683}, "sites": [["Y", "1a", 0, 0, 0], ["Zr", "1d", 0.5, 0.5, 0.5], ["Cu", "2g", 0, 0, 0.3298], ["Cu", "2h", 0.5, 0.5, 0.1936]], "relaxed_in": "r²SCAN", "starting_structure": "a calculated one from the Open Quantum Materials Database"}, "values": {"plasma_frequency_eV": 3.61, "rms_fermi_velocity_1e5_m_per_s": 5.06, "resistivity_times_mean_free_path_1e-16_ohm_m2": 20.3, "lowest_plasma_frequency_eV": 2.06, "highest_plasma_frequency_eV": 4.17, "resistivity_times_mean_free_path_along_best_axis_1e-16_ohm_m2": 15.2, "resistivity_times_mean_free_path_along_worst_axis_1e-16_ohm_m2": 61.5}, "ground_state": {"method": "r²SCAN", "program": "dft", "energy_above_hull_meV_per_atom": 87, "magnetic_order": "antiferromagnetic", "kind_of_order_is_decided_in_this_method": false}, "notes_on_the_results": {"notes": ["The plasma frequency is 4.17 eV in the ab plane and 2.06 along c, with a root mean square of 3.61. On their own k-mesh, these sums have 0.32 states per eV and atom at the Fermi level.", "The resistivity times λ is 15.2 × 10⁻¹⁶ Ω m² in the ab plane and 61.5 along c, with a harmonic mean of 20.3.", "The remaining notes are on the crystal's structure and ground state.", "The magnetic order is undecided, since the lowest states are too close to rank with confidence."]}, "run_times": {"this_property": ["r²SCAN single point with band energies, 5 runs (12 atoms, 484 k-points, spin-polarised): from 10 s (bands at 56 k-points) to 86 s (bands at 320 k-points) on 16 vCPUs, summing to 3.4 min.", "BoltzTraP2, band interpolation and Boltzmann transport, 3 runs (12 atoms, 12 bands): from 5 s (56 irreducible k-points) to 8 s (275 irreducible k-points) on 4 vCPUs (Intel Xeon), summing to 19 s.", "Together these used 56 vCPU-minutes."]}}